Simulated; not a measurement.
{"formula": "LiTbW2O8", "space_group": "P2/c", "property": "effective masses", "method": {"name": "r²SCAN without spin–orbit coupling or phonons, as the bare bands' conductivity masses, averaged over each edge's carriers at 300 K", "program": "Our DFT code and BoltzTraP2 26.3.1"}, "notes": ["A carrier's mass is the harmonic mean over directions.", "The distance to the next band is the least at one k-point, among the states within 0.1 eV of the edge.", "Spin–orbit coupling on its heavy atoms can change the masses markedly.", "Real 4f levels, which are left out, can lie within the gap, and then take the place of a band edge.", "Coordinates of k are in the reciprocal axes of the conventional cell.", "The remaining notes are on the crystal's structure and ground state.", "Tb is calculated as trivalent, with its 4f electrons held in the core, so their moment and levels are left out. Its PAW file is pslibrary's, regenerated with an added f projector that was set by agreement with VASP.", "Tb's filled 4f level can really lie above the anions' bands, and narrow the gap greatly.", "The gap in r²SCAN is usually too narrow, unless a real 4f level lies inside it.", "The ground state's values with spin–orbit coupling are our DFT code's without it, plus the changes that VASP finds in r²SCAN, since our DFT code can't add it with our PAW files that hold 4f electrons in the core."], "caution": "Some of these results are doubtful; see the notes after them.", "values": {"electron_mass_mₑ": 5.3, "electron_masses_by_direction_mₑ": {"along b": 3.6, "at 2° from the normal to the bc plane": 4.7, "at 2° from c": 12}, "electron_density_of_states_mass_mₑ": 5.7, "effective_density_of_conduction_states_at_300_K_per_cm3": 3.4e+20, "conduction_bottom_at": "zone-boundary point k = (0, 0.5, 0)", "distance_to_the_next_conduction_band_eV": 0.0, "hole_mass_mₑ": 3.6, "hole_masses_by_direction_mₑ": {"along b": 2.6, "at 12° from [10−1]": 3.0, "at 31° from [101]": 9.5}, "hole_density_of_states_mass_mₑ": 4.2, "effective_density_of_valence_states_at_300_K_per_cm3": 2.2e+20, "valence_top_at": "zone-boundary point k = (0.5, 0, 0)", "distance_to_the_next_valence_band_eV": 0.0}, "structure": {"cell": {"a": 4.991, "b": 5.835, "c": 10.866, "beta": 112.84}, "sites": [["Li", "2e", 0, 0.2485, 0.25], ["Tb", "2f", 0.5, 0.7994, 0.25], ["W", "4g", 0.2658, 0.3181, 0.0192], ["O", "4g", 0.1407, 0.3907, 0.5939], ["O", "4g", 0.2248, 0.1286, 0.1384], ["O", "4g", 0.2917, 0.1271, 0.8963], ["O", "4g", 0.3596, 0.4201, 0.3847]], "relaxed_in": "r²SCAN", "starting_structure": "a calculated one from the Materials Project"}, "ground_state": {"method": "r²SCAN", "program": "our DFT code", "energy_above_hull_meV_per_atom": 0, "magnetic_order_without_4f_moments": "none"}, "notes_on_the_results": {"on_the_method": {"known_error": "We have no test on bands as narrow as its electrons' and holes', whose masses depend strongly on the functional, and whose real carriers often hop as small polarons."}}, "run_times": {"this_property": ["Our DFT code, r²SCAN single point with band energies, 5 runs (24 atoms, 36 k-points): from 11 s (bands at 160 k-points) to 31 s (bands at 320 k-points) on 16 vCPUs (Intel Xeon), summing to 1.9 min.", "Our DFT code, r²SCAN single point with band energies (24 atoms, 36 k-points, bands at 12 k-points): 21 s on 4 vCPUs (Intel Xeon).", "BoltzTraP2, band interpolation and Boltzmann transport (24 atoms, 12 bands, 478 irreducible k-points): 24 s on 4 vCPUs (Intel Xeon).", "Together these used 33 vCPU-minutes."]}}